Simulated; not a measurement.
{"formula": "CoPd4Au", "space_group": "Pmmm", "property": "relaxed structure and formation energy", "method": {"name": "r²SCAN", "program": "dft", "known_error": "On magnetic metals in our tests, it missed measured formation enthalpies by 0.08 eV per atom and volumes by 2% on average. Its competing phases and elements may have used any of our builds. Put on one zero, their energies agreed within 0.13 meV per atom in nine of ten, but about one magnetic run in fifty ended in another state."}, "notes": ["A learned potential took the relaxation's first steps, and DFT finished it. No distortion of lower symmetry was looked for, except any that an order of spins or orbitals brings, so the crystal may be unstable against one.", "The values with spin–orbit coupling rest on a further run, with no atom moved and the spins started along c. All the others leave it out.", "The hull is built from a list of measured and predicted phases of these elements, in the same method. Most of those were relaxed by a learned potential and then loosely by DFT, which in a few left the potential's cell as it was.", "In our tests the cohesive energies of 22 transition metals missed by 0.4 eV per atom on average, and a compound carries its elements' errors in proportion.", "The states at the Fermi level are averaged over about 0.1 eV.", "A label such as Pd1 counts that element's sites, in the structure's order.", "The formation energy is relative to ferromagnetic fcc Co (lower in r²SCAN than its usual form), fcc Pd (ferromagnetic in r²SCAN, unlike the real metal; the moments lower that metal by about 10 meV per Pd atom) and fcc Au.", "Our list of phases has no other structure of this formula, so none was compared.", "r²SCAN puts the magnetic metals Cr, Fe and Co too low in energy beside many of their compounds, so one that has been made can seem unstable, most of all where that element is among its competing phases. In our tests, the formation energies of CoSb, Co₂P, Zr₂Co, HfCo₂, FeGe, FeSi and Cr₃Si lay about 0.1 to 0.2 eV per atom above measured ones, but those of Pt's alloys with Cr or Fe (CrPt₃, FePt, FePt₃ and Fe₃Pt) lay about as far below.", "r²SCAN can give a metal moments that are too large, or that the real one lacks, and can choose the wrong order."], "values": {"formation_energy_eV_per_atom": -0.023, "energy_above_hull_meV_per_atom": 30, "cohesive_energy_eV_per_atom": 4.11, "band_gap_eV": 0.0, "states_at_fermi_level_per_eV_per_atom": 0.67, "unenhanced_sommerfeld_coefficient_mJ_per_K2_per_mol_of_atoms": 1.58, "density_g_per_cm3": 12.65, "volume_Å3_per_atom": 14.91, "magnetic_order": "ferromagnetic", "kind_of_order_is_decided_in_this_method": true, "net_moment_μB_per_formula_unit": 3.08, "formation_energy_with_spin_orbit_eV_per_atom": -0.026, "band_gap_with_spin_orbit_eV": 0.0, "states_at_fermi_level_with_spin_orbit_per_eV_per_atom": 0.7, "dimensions_of_bonding": 3, "is_polar": false, "nearest_neighbours_Å": {"Pd–Pd": 2.6, "Co–Pd": 2.71, "Au–Au": 2.76}, "neighbours": {"Co": "10 Pd at 2.71 Å and 2 Co at 2.76 Å [cuboctahedron]", "Pd1": "1 Co at 2.71 Å, 7 Pd (6 at 2.76 and 1 at 2.96 Å) and 4 Au at 2.80 Å [cuboctahedron]", "Pd2": "7 Pd (1 at 2.60 and 6 at 2.76 Å), 4 Co at 2.71 Å and 1 Au at 2.89 Å [cuboctahedron]", "Au": "2 Au at 2.76 Å and 10 Pd (8 at 2.80 and 2 at 2.89 Å) [cuboctahedron]"}, "lowest_mixture_of_other_formulas": [{"formula": "CoPd2", "space_group": "I4/mmm", "share_of_atoms": 0.417, "formation_energy_eV_per_atom": -0.025, "structure_is_from": "Alexandria"}, {"formula": "PdAu", "space_group": "I4_1/amd", "share_of_atoms": 0.333, "formation_energy_eV_per_atom": -0.111, "structure_is_from": "our own calculations"}, {"formula": "CoPd8", "space_group": "I4/mmm", "share_of_atoms": 0.25, "formation_energy_eV_per_atom": -0.021, "structure_is_from": "OQMD"}], "energy_above_that_mixture_meV_per_atom": 30}, "structure": {"cell": {"a": 2.764, "b": 3.865, "c": 8.372}, "sites": [["Co", "1a", 0, 0, 0], ["Pd", "2q", 0, 0, 0.3232], ["Pd", "2t", 0.5, 0.5, 0.1554], ["Au", "1h", 0.5, 0.5, 0.5]], "relaxed_in": "r²SCAN", "before_relaxation": {"source": "a calculated one from the Alexandria database", "space_group": "Pmmm", "cell": {"a": 2.787, "b": 3.872, "c": 8.457}, "sites": [["Co", "1a", 0, 0, 0], ["Pd", "2q", 0, 0, 0.3205], ["Pd", "2t", 0.5, 0.5, 0.1549], ["Au", "1h", 0.5, 0.5, 0.5]]}}, "run_times": {"relaxation_and_ground_state": ["The learned potential PET-OMat, first guess at the structure, which DFT may not use (6 atoms): 10 s on 4 vCPUs (AMD EPYC).", "r²SCAN single point, 5 runs (6 atoms): from 10 s (96 k-points, spin-polarised) to 51 s (936 k-points, spin-polarised) on 4 vCPUs (Intel Xeon), summing to 2.3 min.", "r²SCAN single point, 9 runs (spin-polarised, light settings): from 10 s to 90 s (both of those: 12 atoms, 240 k-points) on 16 vCPUs (Intel Xeon), summing to 6.8 min.", "r²SCAN relaxation, 2 runs (6 atoms, spin-polarised): 33 s (420 k-points, 6 steps) and 40 s (936 k-points, 4 steps) on 16 vCPUs (Intel Xeon).", "r²SCAN single point, 2 runs (12 atoms, spin-polarised): 21 s (240 k-points, light settings) and 3.0 min (468 k-points) on 16 vCPUs (Intel Xeon).", "r²SCAN single point (12 atoms, 468 k-points, spin-polarised): 6.7 min on 32 vCPUs (Intel Xeon).", "r²SCAN relaxation (12 atoms, 468 k-points, spin-polarised, 7 steps): 16 min on 16 vCPUs (Intel Xeon).", "r²SCAN relaxation (12 atoms, 468 k-points, spin-polarised, 4 steps): 16 min on 32 vCPUs (Intel Xeon).", "r²SCAN single point with band energies (6 atoms, 936 k-points, bands at 422 k-points, spin-polarised): 18 s on 16 vCPUs (Intel Xeon).", "r²SCAN single point with density of states (6 atoms, 216 k-points, 1,728-point k-mesh for the density of states, spin-polarised): 31 s on 16 vCPUs (Intel Xeon).", "r²SCAN+SOC single point with density of states (6 atoms, 216 k-points, 1,728-point k-mesh for the density of states): 35 s on 16 vCPUs (Intel Xeon).", "Together these used 20 vCPU-hours."]}}